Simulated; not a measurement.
{"formula": "ZrFe4Cu", "space_group": "F-43m", "property": "magnetic moments under pressure", "method": {"name": "r²SCAN, from cells of slightly less and more volume with the shape and atoms relaxed, at 0 K", "program": "dft", "known_error": "In our tests of r²SCAN on three strongly magnetic metals, the net moment's fall with pressure was within 12% of the measured one in two of them, but three times too small in YFe₂, and in 29 crystals whose d ln m/d ln V was 1 or more, another meta-GGA found no magnetic order in half, and typically differed by a factor of two in the rest."}, "notes": ["The remaining notes are on the crystal's structure and ground state.", "r²SCAN puts the magnetic metals Cr, Fe and Co too low in energy beside many of their compounds, so one that has been made can seem unstable, most of all where that element is among its competing phases.", "r²SCAN can give a metal moments that are too large, or that the real one lacks, and can choose the wrong order."], "structure": {"cell": {"a": 6.885}, "sites": [["Zr", "4a", 0, 0, 0], ["Fe", "16e", 0.6256, 0.6256, 0.6256], ["Cu", "4c", 0.25, 0.25, 0.25]], "relaxed_in": "r²SCAN", "starting_structure": "a calculated one from the Alexandria database"}, "values": {"log_moment_slope_with_log_volume": 0.88, "hydrostatic_bulk_modulus_GPa": 143}, "ground_state": {"method": "r²SCAN", "program": "dft", "energy_above_hull_meV_per_atom": 128, "magnetic_order": "ferrimagnetic"}, "notes_on_the_results": {"notes": ["With 2% less and more volume (steps of 0.02 in ln V), and the shape and atoms relaxed, in the same magnetic order, the pressure changes by +2.98 and −2.73 GPa, which is a bulk modulus of 143 GPa.", "The integral of the spin density's size, which is 2.02 μB per atom, changes by −1.79% when squeezed and by +1.73% when stretched, so d ln m/d ln V is 0.88. The net moment changes by −0.091 and +0.080 μB per formula unit."]}, "run_times": {"this_property": ["r²SCAN relaxation in a fixed cell, 3 runs (6 atoms, 10×10×10 k-mesh, spin-polarised): from 7 s (1 step) to 17 s (3 steps) on 16 vCPUs, summing to 33 s."]}}